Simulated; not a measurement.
{"formula": "KMgBO3", "space_group": "P2_13", "property": "band gap under pressure", "method": {"name": "r²SCAN, from cells of slightly less and more volume with the shape and atoms relaxed, at 0 K", "program": "dft", "known_error": "In our tests of r²SCAN on nine mostly stiff crystals without moments, the gap's dE/d ln V was on average 1.0 eV from the measured one and its dE/dP 7 meV per GPa, though a soft crystal's error per GPa can be many times that."}, "notes": ["The remaining notes are on the crystal's structure and ground state.", "The gap in r²SCAN is typically 20 to 30% too narrow, by our tests."], "structure": {"cell": {"a": 6.813}, "sites": [["K", "4a", 0.1152, 0.1152, 0.1152], ["Mg", "4a", 0.3939, 0.3939, 0.3939], ["B", "4a", 0.8444, 0.8444, 0.8444], ["O", "12b", 0.0047, 0.3345, 0.7891]], "relaxed_in": "r²SCAN", "starting_structure": "a measured one from the Crystallography Open Database"}, "values": {"gap_slope_with_pressure_meV_per_GPa": 83.3, "gap_slope_with_log_volume_eV": -5.18, "least_direct_gap_slope_with_log_volume_eV": -5.28, "hydrostatic_bulk_modulus_GPa": 62.1}, "ground_state": {"method": "r²SCAN", "program": "dft", "energy_above_hull_meV_per_atom": 1, "band_gap_eV": 5.14, "magnetic_order": "none"}, "notes_on_the_results": {"notes": ["With 2% less and more volume (steps of 0.02 in ln V), and the shape and atoms relaxed, the pressure changes by +1.30 and −1.18 GPa, which is a bulk modulus of 62.1 GPa.", "The r²SCAN gap changes by +104 meV when squeezed and by −103 meV when stretched, so dE/d ln V is −5.18 eV and dE/dP is 83.3 meV per GPa.", "The least direct gap changes by +106 meV when squeezed and by −105 meV when stretched, so its dE/d ln V is −5.28 eV and its dE/dP is 85.0 meV per GPa."]}, "run_times": {"this_property": ["r²SCAN relaxation in a fixed cell, 3 runs (24 atoms, 128 k-points): from 11 s (1 step) to 24 s (4 steps) on 16 vCPUs (AMD EPYC), summing to 51 s.", "r²SCAN single point with band energies, 3 runs (24 atoms, 32 k-points, bands at 20 k-points): 21 to 28 s each on 4 vCPUs (AMD EPYC), summing to 75 s.", "Together these used 19 vCPU-minutes."]}}